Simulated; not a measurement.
{"formula": "RbK3I4", "space_group": "P2/c", "property": "orbital make-up of the electronic states", "method": {"name": "r²SCAN+rVV10, with Löwdin's projections of the states", "program": "our DFT code", "known_error": "In our tests on 61 crystals, our DFT code and VASP agreed within 0.05 eV on a centre and 1 point on a share nine times in ten, but another choice of orbitals often changes a share by 10 to 60% of itself, and typically moves a centre by 0.1 eV, or by 0.3 for an early metal's d and 0.7 for a metal's p."}, "notes": ["Our DFT code projects the states on free atoms' orbitals, made orthogonal by Löwdin's method, and our own script averages over energy, so counts and shares are approximate.", "A shell's centre is the mean energy of the middle 80% of its filled states, over all its element's atoms, and its marks are the means around their 10% and 90% points. Its count includes its share of the bonds, so a formally empty shell has one too.", "Energies are from the valence-band top, and states are counted down to −17 eV. A shell may have gaps between its marks, so its centre is a mean and needn't be a level. Weight in a distant band can pull a mark far out, and the centre too.", "The shares of the highest filled and the lowest empty state are means over any states that are degenerate with them. Those within 0.3 eV can differ, since a flatter band nearby can outweigh that state.", "These states are calculated without spin–orbit coupling, which would split I 5p and Rb 4p.", "The remaining notes are on the crystal's structure and ground state.", "The gap of a halide in r²SCAN+rVV10 is typically 25 to 35% too narrow, by our tests.", "With spin–orbit coupling a gap in r²SCAN+rVV10 is usually too narrow, so it needn't be nearer the real one than the gap without."], "caution": "Some of these results are doubtful; see the notes after them.", "structure": {"cell": {"a": 8.677, "b": 10.019, "c": 8.671, "beta": 109.48}, "sites": [["Rb", "2e", 0, 0.1255, 0.25], ["K", "2e", 0, 0.6238, 0.25], ["K", "2f", 0.5, 0.3762, 0.25], ["K", "2f", 0.5, 0.874, 0.25], ["I", "4g", 0.253, 0.3793, 0.5047], ["I", "4g", 0.2589, 0.1297, 0.9994]], "relaxed_in": "r²SCAN+rVV10", "starting_structure": "a calculated one from the Alexandria database"}, "values": {"filled_shells": {"Rb 4p": {"electrons_per_atom": 6.0, "centre_eV": -9.35, "lower_mark_eV": -9.5, "upper_mark_eV": -9.3}, "K 3p": {"electrons_per_atom": 6.0, "centre_eV": -12.27, "lower_mark_eV": -12.3, "upper_mark_eV": -12.2}, "I 5p": {"electrons_per_atom": 5.7, "centre_eV": -0.55, "lower_mark_eV": -1.0, "upper_mark_eV": -0.2}}, "shares_within_0.3_eV_of_the_valence_band_top_percent": {"I 5p": 99, "the rest": 1}, "shares_within_0.3_eV_of_the_conduction_band_bottom_percent": {"I 5p": 2, "the rest": 98}, "shares_of_the_highest_filled_state_percent": {"I 5p": 99, "the rest": 1}, "shares_of_the_lowest_empty_state_percent": {"the rest": 100}}, "ground_state": {"method": "r²SCAN+rVV10", "program": "our DFT code", "energy_above_hull_meV_per_atom": 2, "magnetic_order": "none"}, "notes_on_the_results": {"notes": ["The highest energy at which Rb 4p holds most of the states is −9.26 eV, and the next band begins 7.90 eV above that. The highest energy at which K 3p holds most of the states is −12.16 eV, and the next band begins 1.35 eV above that.", "The rest of the states lies in shells that aren't named, such as most elements' outer s, or in no orbital, as between the atoms. At the conduction-band bottom it is so large that the named shells are a poor description. Most metals' empty p shells aren't projected on, so their neighbours' counts and shares take in part of that weight."]}, "run_times": {"this_property": ["Our DFT code, r²SCAN+rVV10 single point with density of states (16 atoms, 3×3×3 k-mesh, 294-point k-mesh for the density of states): 2.6 min on 16 vCPUs (Intel Xeon)."]}}